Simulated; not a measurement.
{"property": "migration barrier, by several methods", "host": "GaN", "host_structure": "wurtzite", "defect": "interstitial B", "charge": 3, "unpaired_electrons": 0, "definition": "The highest point of the lowest path that was found on which the guest can travel without end in at least one direction, counted from the defect's lowest form (a form is a relaxed local minimum), at a fixed charge and spin. As for diffusion in equilibrium, the path needn't pass through that form, though a guest that starts there has to get out of it first. The guest may take a host atom's site while that atom stays beside it (within 3.3 Å for the lowest form, unless the path has a lower one, and about 4.7 Å on the way, or 0.3 Å more in the larger cell). It leaves out the energy to form the defect, and any trapping at others. That path is r²SCAN's, for travel within the (0 0 1) plane. A rough first look in r²SCAN tried the charges +3, +1 and −1. This one was taken as the lowest of those over part of the gap. It needn't be the stable one at a given Fermi level.", "in_every_method": "The structures are r²SCAN's, in fixed supercells on the host's r²SCAN lattice, and the other methods' values are at those. A method shares the doubts of those that it builds on. There is no zero-point, thermal or spin–orbit term, and the two functionals have no added dispersion term. The values are for supercells with no spin polarisation, and a state with opposite moments on two parts of the defect can be lower. A charged cell has a uniform background, and no correction, which would nearly cancel in a barrier.", "check_against_measurements": "Only the two functionals were set against measurements of anything like this defect. The search can miss a lower form or path, which no later method would mend, and a measured barrier can include trapping or be along a harder direction.", "methods": [{"method": "r²SCAN", "program": "dft", "how": "Plane-wave PAW DFT, on the host's r²SCAN lattice, with the supercell fixed and all atoms free. Forms were relaxed from many starts and joined by climbing-image elastic bands, in r²SCAN at 420 eV, in 96 sites with one mean-value k-point. The search then went on from its low forms and hops in 300 sites with one mean-value k-point. In all it took 108 relaxations and 72 bands in r²SCAN. r²SCAN's barrier is from single points on the deciding structures, at 520 eV with 2×2×2 k-points. Those runs were made earlier, and aren't among the times below.", "known_error": "It missed 10 loosely measured barriers of interstitials, most in nitrides, by 0.43 eV on average (at worst 1.15 too low).", "barrier_eV": 1.22}, {"method": "HSE06", "program": "dft", "how": "r²SCAN's value, plus the change from r²SCAN to HSE06 in self-consistent single points, in 96 sites at 520 eV with one mean-value k-point.", "known_error": "With its own structures it did about as well as r²SCAN on those.", "barrier_eV": 1.33}, {"method": "RPA+ on r²SCAN's orbitals", "program": "dft", "how": "r²SCAN's value, plus the change from r²SCAN to exact exchange with random-phase correlation and a local short-range correction, evaluated once on r²SCAN's orbitals. That is for the whole cell of 96 sites at 500 eV, without the cores' correlation, at the one k-point (½, ½, 0).", "known_error": "It wasn't checked on this sort of defect, and was no nearer than r²SCAN to other guests' measured barriers. Another k-point moved its change by up to 0.24 eV in a test with a small gap, and by 0.03 or less in four others.", "barrier_eV": 1.29, "each_run_with_its_scf": ["33.5 minutes on 32 vCPUs, with 29 GiB", "29.2 minutes on 32 vCPUs, with 29 GiB"]}, {"method": "RPA+ on HSE06's orbitals", "program": "dft", "how": "HSE06's value, plus the change from HSE06 to exact exchange with random-phase correlation and a local short-range correction, evaluated once on HSE06's orbitals. That is for the whole cell of 96 sites at 500 eV, without the cores' correlation, at the one k-point (½, ½, 0).", "known_error": "It wasn't checked on this sort of defect, and was no nearer than r²SCAN to other guests' measured barriers. Other k-points moved its change by up to 0.05 eV in five hops in Si and Ge.", "barrier_eV": 1.29, "each_run_with_its_scf": ["34.1 minutes on 32 vCPUs, with 36 GiB", "38.3 minutes on 32 vCPUs, with 36 GiB"]}, {"method": "CCSD(T) embedded in RPA+", "program": "dft", "how": "The value in RPA+ on HSE06's orbitals, plus the change when coupled cluster with singles, doubles and perturbative triples replaces it for 42 electrons on and around 1 B, 4 N and 1 Ga, in the same cell and at the same k-point. It keeps about 8 to 11 virtual natural orbitals for each occupied one, with an MP2 correction for more. The rest of the crystal stays in RPA+.", "known_error": "It wasn't checked on this sort of defect, and was no nearer than r²SCAN to other guests' measured barriers. A larger region or more virtual orbitals moved it by up to 0.03 eV in five simple closed-shell hops.", "barrier_eV": 1.31, "each_run_with_its_scf_and_rpa": ["66.7 minutes on 32 vCPUs, with 36 GiB", "70.6 minutes on 32 vCPUs, with 36 GiB"]}], "warnings_in_those_runs": {"correlation_precision": "With these settings, the correlated method runs partly below double precision."}, "structures": {"about": "r²SCAN's places in the smaller cell, in Å, of the atoms near the change, at the minimum and then at the saddle, where like atoms are paired by nearness. The saddle needn't lie beside the minimum, so the arrows needn't show a single hop, and an atom's periodic image may be nearer to the guest than the place that is shown. A star marks CCSD(T)'s region.", "unit_cell_ang": [[3.183, 0.0, 0.0], [-1.591, 2.757, 0.0], [0.0, 0.0, 5.183]], "supercell_ang": [[0.0, 0.0, -10.367], [9.549, -5.513, 0.0], [-9.549, -5.513, 0.0]], "atoms": ["B* 0.00 0.00 0.00 → -0.68 0.52 -0.40", "N* 0.00 1.50 0.08 → -0.04 1.66 0.02", "N* -1.29 -0.74 0.08 → -1.34 -0.64 0.01", "N* 1.29 -0.74 0.08 → 1.63 -0.93 0.12", "Ga* -1.80 1.04 0.90 → -2.02 1.01 1.14", "N* -1.61 0.93 -2.49 → -1.54 0.91 -2.37", "Ga 0.00 -2.07 0.90 → 0.10 -1.87 0.81", "Ga 1.80 1.04 0.90 → 1.70 0.86 0.81", "Ga 0.00 1.84 -1.95 → 0.11 1.93 -2.09", "Ga -1.59 -0.92 -1.95 → -1.60 -1.01 -2.03", "Ga 1.59 -0.92 -1.95 → 1.63 -0.93 -1.85", "N -3.26 1.88 0.10 → -3.29 1.89 0.15", "N 0.00 -1.85 -2.50 → 0.03 -1.86 -2.48", "N 1.61 0.93 -2.49 → 1.64 0.90 -2.50", "Ga -3.20 1.85 -1.86 → -3.19 1.85 -1.82"]}, "run_times": ["r²SCAN single point, in the DFT code, 2 runs (97 atoms): 9 to 10 s each on 16 vCPUs (AMD EPYC).", "HSE06 single point, in the DFT code, 2 runs (97 atoms): 55 to 62 s each on 16 vCPUs (AMD EPYC).", "RPA+ single point on r²SCAN's orbitals, in the DFT code, 2 runs (97 atoms): 1,751 to 2,012 s each on 32 vCPUs (AMD EPYC).", "RPA+ single point on HSE06's orbitals, in the DFT code, 2 runs (97 atoms): 2,049 to 2,300 s each on 32 vCPUs (AMD EPYC).", "CCSD(T) within RPA+ single point on HSE06's orbitals, in the DFT code, 2 runs (97 atoms): 4,001 to 4,239 s each on 32 vCPUs (AMD EPYC)."]}